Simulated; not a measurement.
{"formula": "Cu3Ge", "space_group": "I4/mmm", "property": "orbital make-up of the electronic states", "method": {"name": "r²SCAN, with Löwdin's projections of the states", "program": "our DFT code", "known_error": "In our tests on 61 crystals, our DFT code and VASP agreed within 0.05 eV on a centre and 1 point on a share nine times in ten, but another choice of orbitals often changes a share by 10 to 60% of itself, and typically moves a centre by 0.1 eV, or by 0.3 for an early metal's d and 0.7 for a metal's p."}, "notes": ["Our DFT code projects the states on free atoms' orbitals, made orthogonal by Löwdin's method, and our own script averages over energy, so counts and shares are approximate.", "A shell's centre is the mean energy of the middle 80% of its filled states, over all its element's atoms, and its marks are the means around their 10% and 90% points. Its count includes its share of the bonds, so a formally empty shell has one too.", "Energies are from the Fermi level, and states are counted down to −12 eV, or −17 for Ge 4s and Ge 4p. A shell may have gaps between its marks, so its centre is a mean and needn't be a level. Weight in a distant band can pull a mark far out, and the centre too.", "Densities of states are of both spins, and are converged to about 5%, except beside narrow peaks and in dips. Those at the Fermi level are averaged over about 0.1 eV, so beside a steep edge they take in its tail.", "The rest of the states lies in shells that aren't named, such as most elements' outer s, or in no orbital, as between the atoms. Most metals' empty p shells aren't projected on, so their neighbours' counts and shares take in part of that weight."], "structure": {"cell": {"a": 3.682, "c": 7.299}, "sites": [["Cu", "2a", 0, 0, 0], ["Cu", "4d", 0, 0.5, 0.25], ["Ge", "2b", 0, 0, 0.5]], "relaxed_in": "r²SCAN", "starting_structure": "a calculated one from the Alexandria database"}, "values": {"filled_shells": {"Cu 3d": {"electrons_per_atom": 9.7, "centre_eV": -3.54, "lower_mark_eV": -5.0, "upper_mark_eV": -2.3}, "Ge 4s": {"electrons_per_atom": 1.6, "centre_eV": -9.3, "lower_mark_eV": -11.6, "upper_mark_eV": -1.9}, "Ge 4p": {"electrons_per_atom": 3.4, "centre_eV": -4.42, "lower_mark_eV": -7.3, "upper_mark_eV": -0.8}}, "states_at_the_fermi_level_per_eV_per_atom": 0.26, "mean_states_per_eV_per_atom_in_ranges_from_the_fermi_level": {"−1.5 to 0 eV": 0.34, "−0.3 to 0 eV": 0.24, "0 to 0.3 eV": 0.25, "0 to 1.5 eV": 0.28}, "shares_at_the_fermi_level_percent": {"Ge 4p": 44, "Cu 3d": 28, "Ge 4s": 7, "the rest": 21}, "states_at_the_fermi_level_per_eV_per_atom_of_its_element": {"Cu 3d": 0.097, "Ge 4s": 0.076, "Ge 4p": 0.46}}, "ground_state": {"method": "r²SCAN", "program": "our DFT code", "energy_above_hull_meV_per_atom": 40, "magnetic_order": "none"}, "notes_on_the_results": {"notes": ["Within 1.5 eV of the Fermi level the density of states, per eV and atom and averaged over about 0.1 eV, is highest (0.51) at the lower end of that range. Within 1.5 eV of the Fermi level it is lowest (0.20) at the upper end of that range.", "The remaining notes are on the crystal's structure and ground state.", "Another structure of this formula, one from the Materials Project in space group Pmmn, lies 24 meV per atom below the crystal."]}, "run_times": {"this_property": ["Our DFT code, r²SCAN single point with density of states (4 atoms, 11×11×11 k-mesh, 20×20×20 k-mesh for the density of states): 29 s on 4 vCPUs (Intel Xeon)."]}}